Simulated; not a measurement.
{"formula": "Ca3CrN4", "space_group": "Pnma", "property": "electric field gradients and quadrupole couplings", "method": {"name": "r²SCAN", "program": "dft", "known_error": "In our tests on 74 crystals, 83 quadrupole couplings of various elements lay typically 10% from the measured ones, and within 25% four times in five, though small ones can be far off."}, "notes": ["The gradients are for atoms at rest. Vzz is the tensor's principal value of largest size. A coupling is the size of eQVzz/h, for the isotope's tabulated quadrupole moment Q (Stone, IAEA, INDC(NDS)-0833, 2021). A site's number counts its element's sites in the structure's order.", "The remaining notes are on the crystal's structure and ground state.", "The gap in r²SCAN is typically 20 to 30% too narrow, by our tests."], "caution": "Some of these results are doubtful; see the notes after them.", "values": {"sites": {"Ca1": {"Vzz_1e21_V_per_m2": -4.18, "asymmetry": 0.94, "isotope": "43Ca", "quadrupole_coupling_size_MHz": 4.12, "highest_NQR_line_MHz": 0.8}, "Ca2": {"Vzz_1e21_V_per_m2": 3.62, "asymmetry": 0.84, "isotope": "43Ca", "quadrupole_coupling_size_MHz": 3.57, "highest_NQR_line_MHz": 0.707}, "Cr": {"Vzz_1e21_V_per_m2": 2.36, "asymmetry": 0.3, "isotope": "53Cr", "quadrupole_coupling_size_MHz": 8.55, "highest_NQR_line_MHz": 4.34}, "N1": {"Vzz_1e21_V_per_m2": -0.63, "asymmetry": 0.89, "Vzz_axis": "along b", "isotope": "14N", "quadrupole_coupling_size_MHz": 0.31, "highest_NQR_line_MHz": 0.302}, "N2": {"Vzz_1e21_V_per_m2": -2.03, "asymmetry": 0.59, "Vzz_axis": "towards a neighbouring Cr", "isotope": "14N", "quadrupole_coupling_size_MHz": 1.0, "highest_NQR_line_MHz": 0.901}, "N3": {"Vzz_1e21_V_per_m2": 1.13, "asymmetry": 0.87, "Vzz_axis": "at 75° to its shortest bond (to Cr)", "isotope": "14N", "quadrupole_coupling_size_MHz": 0.56, "highest_NQR_line_MHz": 0.541}}}, "structure": {"cell": {"a": 7.024, "b": 8.342, "c": 7.388}, "sites": [["Ca", "4c", 0.1451, 0.25, 0.0559], ["Ca", "8d", 0.0583, 0.5442, 0.28], ["Cr", "4c", 0.2127, 0.25, 0.5089], ["N", "4c", 0.1925, 0.25, 0.7454], ["N", "4c", 0.4879, 0.25, 0.0826], ["N", "8d", 0.1686, 0.5773, 0.9488]], "relaxed_in": "r²SCAN", "starting_structure": "a calculated one from the Alexandria database"}, "ground_state": {"method": "r²SCAN", "program": "dft", "energy_above_hull_meV_per_atom": 61, "magnetic_order": "none"}, "notes_on_the_results": {"notes": ["By Löwdin's projections, N1's p orbital along the axis of Vzz holds 1.42 electrons, and the two across it 1.38 each on average; N2's p orbital along the axis of Vzz holds 1.38 electrons, and the two across it 1.38 each on average; N3's p orbital along the axis of Vzz holds 1.37 electrons, and the two across it 1.37 each on average. These counts move charge from anions to cations, so they compare only between sites with like neighbours, and to about 0.03 electron. In our tests an imbalance of under 0.2 electron followed the gradient poorly.", "Where the asymmetry is near 1, Vzz's sign and axis say little.", "The remaining notes are on the crystal's structure and ground state.", "The crystal lies 61 meV per atom above another structure of this formula, one built by analogy with a form of Sr₃CrN₄, in space group Pbca."]}, "run_times": {"this_property": ["r²SCAN single point with electric field gradients (32 atoms, 96 k-points): 17 s on 16 vCPUs (AMD EPYC).", "r²SCAN single point (32 atoms, 96 k-points): 20 s on 16 vCPUs (AMD EPYC).", "Together these used 9.9 vCPU-minutes."]}}